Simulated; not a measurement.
{"formula": "C13H14AgClN2O4S2", "space_group": "P-1", "property": "refractive index and optical absorption", "method": {"name": "r²SCAN+rVV10 by independent particles, moved to HSE06's gap, without excitons, local fields, phonons or spin–orbit coupling", "program": "dft", "known_error": "In our tests on 54 crystals with direct gaps over 1.2 eV, it missed the refractive index measured below the gap by 3% on average, while Abbe numbers were about a quarter too high, and absorption near the edge was often only half the measured."}, "notes": ["Local fields would lower the index and the absorption most for light polarised perpendicular to its chains.", "The onsets share the error of HSE06's gap. In our tests on 80 compounds of Cu or Ag, HSE06 missed the measured gap by 0.35 eV on average, and was usually too narrow.", "Coordinates of k are in the reciprocal axes of the conventional cell.", "The remaining notes are on the crystal's structure and ground state.", "r²SCAN+rVV10 puts Cu's and Ag's filled d levels too high, so such a compound's gap is typically 0.6 to 1.1 eV too narrow, and can close."], "structure": {"cell": {"a": 7.891, "b": 8.924, "c": 11.272, "alpha": 78.46, "beta": 85.66, "gamma": 83.55}, "sites": [["Ag", "2i", 0.1012, 0.4062, 0.1793], ["C", "2i", 0.1151, 0.6666, 0.5799], ["C", "2i", 0.1258, 0.405, 0.6573], ["C", "2i", 0.1474, 0.9645, 0.8565], ["C", "2i", 0.1698, 0.0908, 0.7457], ["C", "2i", 0.2345, 0.6448, 0.487], ["C", "2i", 0.2419, 0.3729, 0.5638], ["C", "2i", 0.244, 0.8146, 0.8324], ["C", "2i", 0.2962, 0.4948, 0.4786], ["C", "2i", 0.3044, 0.4979, 0.9339], ["C", "2i", 0.3621, 0.2405, 0.0178], ["C", "2i", 0.4181, 0.4849, 0.8345], ["C", "2i", 0.4955, 0.6577, 0.1705], ["C", "2i", 0.4743, 0.2172, 0.9214], ["O", "2i", 0.1417, 0.1104, 0.28], ["O", "2i", 0.2554, 0.0181, 0.4729], ["O", "2i", 0.3841, 0.2128, 0.3312], ["O", "2i", 0.4068, 0.9579, 0.2956], ["N", "2i", 0.0617, 0.5499, 0.6642], ["N", "2i", 0.2803, 0.3785, 0.0255], ["H", "2i", 0.0116, 0.9498, 0.8756], ["H", "2i", 0.0579, 0.7806, 0.5879], ["H", "2i", 0.1227, 0.06, 0.6662], ["H", "2i", 0.1953, 0.9951, 0.9362], ["H", "2i", 0.2142, 0.7925, 0.7449], ["H", "2i", 0.2755, 0.7434, 0.4234], ["H", "2i", 0.2872, 0.2562, 0.5561], ["H", "2i", 0.3042, 0.1102, 0.7284], ["H", "2i", 0.3352, 0.1479, 0.0929], ["H", "2i", 0.3818, 0.8173, 0.8329], ["H", "2i", 0.3863, 0.4703, 0.406], ["H", "2i", 0.4054, 0.6734, 0.2455], ["H", "2i", 0.4378, 0.5842, 0.764], ["H", "2i", 0.4618, 0.8956, 0.0825], ["S", "2i", 0.0491, 0.2662, 0.7746], ["S", "2i", 0.1746, 0.6639, 0.9531], ["Cl", "2i", 0.2982, 0.0742, 0.3464]], "relaxed_in": "r²SCAN+rVV10", "starting_structure": "a measured one from the Crystallography Open Database"}, "values": {"refractive_index_at_long_wavelengths": 1.82, "electronic_permittivity": 3.31, "refractive_index_at_589_nm": 1.87, "refractive_index_at_589_nm_by_polarisation": {"at 38° from a": 1.64, "at 43° from c": 1.94, "at 25° from b": 2.01}, "birefringence_at_long_wavelengths": 0.328, "birefringence_at_589_nm": 0.371, "abbe_number": 21, "onset_of_direct_absorption_at_1_per_μm_eV": 3.64, "onset_above_band_gap_eV": 0.04, "onset_of_direct_absorption_at_10_per_μm_eV": 4.47, "direct_absorption_at_589_nm_per_μm": 0, "efficiency_of_an_ideal_solar_cell_0.5_μm_thick_by_direct_absorption_percent": 0.7}, "ground_state": {"method": "r²SCAN+rVV10", "program": "dft", "energy_above_hull_meV_per_atom": 455, "magnetic_order": "none"}, "notes_on_the_results": {"notes": ["Every transition is moved up by 0.91 eV, which makes the least direct gap 3.64 eV, as in HSE06. The band gap in HSE06 is 3.60 eV, and without phonons nothing is absorbed between the two.", "The transition across r²SCAN+rVV10's least direct gap, at a point near k = (0.04, 0.31, 0.2), is weak: its Kane energy 2|p|²/m is 0.14 eV, as a mean over polarisations. The first transition at that point whose mean Kane energy is 1 eV or more lies 1.38 eV higher.", "The polarisations' onsets lie close together: their spread, from where one reaches 1 per μm to where all do, is 0.07 eV.", "Up to 11 eV, the mean ε₂, smoothed by 0.1 eV, has 5 peaks, of which the lowest in energy and the most prominent are 0.83 at 3.9 eV, 2.8 at 4.9 eV, 2.5 at 5.4 eV and 2.5 at 6.7 eV.", "The remaining notes are on the crystal's structure and ground state.", "Its volume ends 6% smaller than in the measured structure from which it began. The calculation leaves out thermal and zero-point expansion."]}, "run_times": {"this_property": ["HSE06 single point with band energies (74 atoms, 12 k-points, bands at 9 k-points): 56 s on 32 vCPUs (AMD EPYC).", "r²SCAN+rVV10 single point with independent-particle optics (74 atoms, 24 k-points, 321 bands, k·p interpolation between the k-points): 1.8 min on 16 vCPUs (AMD EPYC).", "r²SCAN+rVV10 single point with independent-particle optics (74 atoms, 24 k-points, 1 k-point for the optics, 105 empty bands): 58 s on 16 vCPUs (AMD EPYC).", "Together these used 73 vCPU-minutes."]}}